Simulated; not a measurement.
{"formula": "KInSe2", "space_group": "C2/c", "property": "the gap in a hybrid made for molecules, with unscreened exchange at long range", "method": {"name": "a long-range corrected hybrid, starting from the crystal as relaxed in r²SCAN+rVV10", "program": "dft", "settings": {"hybrid": "LC-wPBE"}, "run_in": "LC-ωPBE", "as_run": ["The DFT code calculated the crystal as relaxed in r²SCAN+rVV10, with no atom moved, in LC-ωPBE, which has no exact exchange at short range and 100% at long range, on PBE."], "in_general": "CAM-B3LYP (Yanai et al., 2004) and LC-ωPBE (Vydrov and Scuseria, 2006) lack a crystal's screening. Spin–orbit coupling and zero-point motion are left out. Allowing for those, in our tests CAM-B3LYP's gaps were 1 to 3 eV too wide in semiconductors and main-group oxides, and LC-ωPBE's 4 to 5, reaching 5 and 7 with partly filled d shells. CAM-B3LYP was within about 1 eV in alkali halides and alkaline-earth fluorides. The DFT code gives the levels and the moments. Our own scripts find the band edges, taking levels between the k-mesh's points from a like hybrid of shorter range."}, "notes": ["The DFT code calculated the crystal as relaxed in r²SCAN+rVV10, with no atom moved, in LC-ωPBE, which has no exact exchange at short range and 100% at long range, on PBE."], "structure": {"cell": {"a": 11.438, "b": 11.441, "c": 15.463, "beta": 98.7}, "sites": [["K", "8f", 0.0174, 0.1684, 0.3853], ["K", "8f", 0.232, 0.416, 0.1218], ["In", "8f", 0.1019, 0.1977, 0.6515], ["In", "8f", 0.146, 0.4461, 0.8425], ["Se", "4e", 0, 0.4131, 0.25], ["Se", "4e", 0, 0.9402, 0.25], ["Se", "8f", 0.0587, 0.3107, 0.9495], ["Se", "8f", 0.1989, 0.0599, 0.5505], ["Se", "8f", 0.238, 0.1737, 0.2596]], "relaxed_in": "r²SCAN+rVV10", "starting_structure": "a measured one from the Crystallography Open Database"}, "values": {"band_gap_by_LC-ωPBE_in_eV": 7.19}, "notes_on_the_results": {"notes": ["Band gap (LC-ωPBE): 7.19 eV, direct, at Γ. r²SCAN+rVV10's own gap is 2.06 eV, and direct."]}, "run_times": {"this_calculation": ["LC-ωPBE single point (32 atoms, 9 k-points): 4.2 min on 32 vCPUs (AMD EPYC).", "The DFT code, double-range-separated hybrid single point with band energies (32 atoms, 9 k-points, bands at 5 k-points): 5.5 min on 32 vCPUs (AMD EPYC).", "Together these used 5.2 vCPU-hours."]}}